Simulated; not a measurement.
{"material": "amorphous As₂₇Sb₅Se₃₅.₄S₃₂.₆", "family": "chalcogenide glasses", "design": {"Ge": 0, "As": 27, "Sb": 5, "Si": 0, "Ga": 0, "chalcogens": {"Se": 52, "S": 48}}, "nominal_atomic_percent": {"As": 27, "Sb": 5, "Se": 35.36, "S": 32.64}, "method": "One small cell of this glass, which a learned potential quenched from the melt. r²SCAN-D3 in the DFT code relaxed the atoms without spin, in a cell whose volume the potential had set, and HSE06 was run on the result. A gap lies between a cell's highest filled and lowest empty levels at Γ. The gap without tail states leaves about four orbitals per hundred atoms out of each band. The formation energy is from the elements' crystals, with no correction. The quench is many orders of magnitude faster than any real melt's, and the glass has no hydrogen or pores, so a deposited film may be denser or lighter. This composition may crystallise or unmix when it is really melted. In tests r²SCAN-D3 lowered the potential's resting cells by 20 to 75 meV/atom, so the potential's structures are approximate. No glass with Sb and without Ge was compared with measurements. In such selenides this potential has given Sb four Se at 2.72 Å, where measured Ge–Ga–Sb–Se glasses have three at 2.58 Å, so this network may be its artefact.", "check_against_measurements": "None of these values has been checked against measurements.", "atoms_in_the_cell": {"As": 22, "S": 27, "Sb": 4, "Se": 29}, "shows_crystalline_order": false, "formation_energy_ev_per_atom": -0.04, "r2scan_gap_ev": 0.666, "r2scan_gap_without_tail_states_ev": 1.825, "hse06_gap_ev": 1.119, "hse06_gap_without_tail_states_ev": 2.423, "relaxation": {"converged": true, "steps": 31, "energy_change_ev": -2.356, "largest_force_left_ev_per_angstrom": 0.044}, "structure_from_the_learned_potential": {"cubic_cell_side_angstrom": 13.325, "positions_angstrom": {"As": [[10.986, 6.531, 8.72], [10.181, 11.902, 11.772], [8.174, 1.044, 2.944], [11.956, 1.548, 10.637], [6.868, 7.802, 2.344], [6.971, 7.508, 12.527], [11.625, 5.238, 12.795], [5.864, 10.882, 6.714], [4.174, 5.556, 3.347], [1.988, 13.007, 0.919], [12.477, 3.562, 7.431], [2.457, 1.161, 9.468], [7.935, 10.579, 4.43], [9.939, 9.943, 9.278], [1.716, 3.48, 1.718], [3.995, 7.651, 6.484], [6.674, 3.187, 7.359], [6.044, 1.4, 10.311], [12.002, 0.512, 0.706], [9.798, 3.249, 5.172], [2.93, 7.305, 9.848], [4.039, 2.663, 1.129]], "S": [[9.419, 5.383, 12.474], [12.218, 11.89, 12.847], [8.631, 2.736, 1.514], [2.334, 8.145, 4.973], [2.644, 3.301, 8.984], [2.605, 6.436, 7.764], [10.362, 2.702, 7.303], [12.01, 7.43, 13.193], [12.066, 12.041, 6.506], [1.064, 6.426, 10.622], [3.562, 2.102, 12.359], [2.299, 10.848, 1.555], [0.593, 0.62, 8.301], [1.803, 10.367, 7.826], [12.18, 5.77, 6.948], [5.362, 7.172, 0.781], [11.723, 4.652, 1.676], [10.063, 1.864, 11.838], [8.199, 5.92, 2.649], [6.084, 11.261, 3.216], [10.79, 12.031, 9.583], [0.239, 0.018, 2.304], [7.54, 2.926, 5.286], [6.852, 9.075, 5.728], [8.117, 8.755, 0.718], [5.851, 9.156, 11.372], [9.85, 9.651, 11.52]], "Sb": [[12.765, 6.841, 2.126], [2.349, 4.277, 11.407], [1.226, 12.398, 6.477], [9.036, 3.751, 10.623]], "Se": [[11.759, 8.838, 5.076], [6.625, 12.741, 0.189], [6.995, 4.198, 1.965], [5.087, 5.686, 5.561], [1.697, 10.487, 11.354], [8.702, 12.625, 1.317], [2.183, 4.306, 3.939], [11.673, 11.136, 4.545], [7.856, 12.167, 6.255], [7.094, 12.689, 11.233], [7.722, 1.371, 8.582], [0.065, 1.872, 12.56], [10.27, 1.098, 4.128], [4.462, 5.692, 10.819], [4.55, 11.558, 4.749], [3.022, 11.135, 9.505], [3.357, 7.86, 3.059], [7.36, 6.592, 9.163], [12.416, 3.782, 9.855], [6.712, 3.25, 11.687], [3.724, 0.603, 2.348], [2.17, 5.485, 0.559], [4.721, 2.056, 6.412], [11.96, 8.743, 8.745], [4.185, 0.273, 7.814], [6.59, 8.883, 9.317], [8.934, 6.709, 7.428], [3.306, 10.102, 13.055], [10.615, 7.794, 3.333]]}}, "structure_relaxed_by_dft": {"cubic_cell_side_angstrom": 13.325, "positions_angstrom": {"As": [[11.271, 6.8, 8.549], [9.979, 11.881, 11.371], [8.098, 1.315, 2.519], [12.161, 1.65, 10.691], [7.281, 7.958, 2.367], [6.985, 7.242, 12.561], [11.95, 5.503, 12.824], [6.175, 11.02, 6.946], [4.24, 5.305, 3.58], [1.583, 12.716, 0.706], [12.379, 3.564, 7.396], [2.579, 0.891, 9.71], [8.116, 10.83, 4.481], [10.056, 10.042, 8.793], [1.64, 3.226, 2.117], [3.895, 7.55, 6.711], [6.767, 3.301, 7.43], [5.895, 1.701, 10.491], [11.685, 0.631, 0.557], [9.655, 3.022, 5.055], [3.14, 7.147, 10.138], [3.884, 2.2, 1.658]], "S": [[9.772, 5.548, 12.102], [12.053, 12.276, 12.379], [9.09, 3.152, 1.583], [2.272, 7.756, 5.15], [2.185, 3.068, 9.578], [2.468, 6.491, 8.073], [10.271, 2.64, 7.196], [12.233, 7.768, 13.007], [12.249, 12.279, 6.255], [1.382, 6.122, 11.068], [3.732, 1.982, 12.739], [1.495, 10.476, 1.164], [0.697, 0.266, 8.586], [2.326, 10.447, 7.584], [12.3, 5.759, 6.811], [5.527, 7.443, 0.989], [11.727, 5.198, 1.746], [10.007, 1.641, 11.383], [7.721, 5.887, 3.229], [6.234, 11.637, 3.458], [10.531, 12.217, 9.192], [13.206, 13.287, 2.093], [7.408, 2.713, 5.342], [7.102, 9.295, 5.808], [8.584, 8.217, 0.543], [6.494, 9.157, 11.384], [10.114, 9.623, 11.016]], "Sb": [[12.708, 7.422, 2.059], [2.754, 4.141, 11.785], [1.397, 12.566, 6.505], [9.15, 3.786, 10.473]], "Se": [[11.383, 8.886, 5.083], [6.387, 12.561, 0.161], [7.326, 4.481, 1.55], [5.149, 5.662, 5.763], [1.049, 9.648, 10.972], [8.582, 12.758, 1.068], [2.26, 4.129, 4.269], [12.199, 11.067, 4.434], [8.083, 12.357, 6.353], [6.529, 12.738, 11.177], [7.495, 1.386, 8.688], [13.107, 2.342, 12.811], [9.959, 0.798, 3.976], [4.775, 5.461, 10.902], [4.727, 11.644, 5.093], [2.734, 10.846, 9.681], [3.437, 7.605, 3.315], [7.478, 6.489, 8.866], [12.143, 3.931, 9.774], [7.011, 3.2, 11.956], [3.352, 13.245, 2.247], [2.142, 5.159, 0.817], [4.426, 2.725, 6.911], [12.236, 8.997, 8.169], [4.107, 0.561, 7.745], [6.085, 8.352, 9.365], [9.168, 6.978, 7.327], [2.573, 9.595, 12.799], [10.588, 8.684, 2.877]]}}, "run_times": ["a learned potential's quench at 0.5 K/ps in LAMMPS, 4 melts to a run, 4 runs (399 to 401 atoms): 5,287 to 5,487 s each on 4 vCPUs (AMD EPYC).", "a learned potential's quench of 6 small cells in LAMMPS (80 atoms): 300 s on 4 vCPUs (AMD EPYC).", "r²SCAN-D3 relaxation, 6 runs (80 to 82 atoms): 97 to 842 s each on 16 vCPUs (AMD EPYC, Intel Xeon).", "r²SCAN-D3 single point, 6 runs (80 to 82 atoms): 7 to 30 s each on 16 vCPUs (AMD EPYC, Intel Xeon).", "HSE06 single point, 6 runs (80 to 82 atoms): 26 to 58 s each on 16 vCPUs (AMD EPYC, Intel Xeon)."]}